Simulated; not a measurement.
{"material": "amorphous Zn₄₀B₃₇Si₂₃ oxide", "family": "silicate glasses and oxynitrides", "design": {"base": "B", "second": "Si", "second_percent": 23, "third": "Zn", "third_percent": 40, "fourth": null, "fourth_percent": 0, "nitrogen": 0}, "nominal_atomic_percent": {"B": 15.32, "O": 58.59, "Si": 9.52, "Zn": 16.56}, "method": "One cell of this glass, which learned potentials quenched from the melt and DFT then relaxed. One cell's values scatter about the glass's. Springs kept the hot anions from pairing. So fast a quench leaves more disorder than a real glass has, and the composition may really crystallise or unmix. VASP then calculated the cells in r²SCAN+rVV10 at one k-point, without spin. A cell counts as relaxed if no force is over 0.15 eV/Å. A learned potential proposes how the ions follow a strain or a field, and directions in which it slides are pinned. That can leave one cell's modulus a fifth too high. The moduli are Voigt's averages, an upper bound. Neighbours are counted within 1.32 times the cation's usual distance to its three nearest anions, and their means are over the cations. The mean bond length averages each kind of bond's median. The formation energy is from the elements' crystals and molecules, whose runs had their own cutoff and k-meshes, with no correction. The electrons' responses are plain r²SCAN's. The spectrum is of independent electrons on a finer mesh, with the empty bands raised by HSE06's shift. Tauc's line is fitted where α is 30,000 to 200,000 per cm, and no gap is given where it ends well below the cells' lowest transitions. The index is at 633 nm, from ε∞ in a finite field, with that spectrum's dispersion.", "check_against_measurements": {"summary": "Against measurements on dense films and bulk glasses of oxides and oxynitrides, this method's mean error, and its root-mean-square error in a change, were: density 1% low and 5% (45 cases); Young's modulus 18% low and 21% (29 cases); index 1% high and 3% (34 cases); dielectric constant κ 3% low and 37% (76 cases); Tauc gap 13% low and 23% (31 cases, and 1 with no value). Over amorphous materials of all sorts, they were 1% high and 2% for 50 bond lengths, and 1% high and 13% for 53 coordination numbers. No formation energy or thermal conductivity was compared.", "properties": {"density": {"bar": "met", "least_change_taken_as_resolved": "12%"}, "Young's modulus": {"bar": "missed, with an error in a change of 21% (23% among films), against a bar of 11% and 64% for predicting no change", "least_change_taken_as_resolved": "26%"}, "refractive index": {"bar": "missed, with an error in a change of 4.1% among films, against a bar of 3.5% and 19% for predicting no change", "least_change_taken_as_resolved": "7%"}, "dielectric constant κ": {"bar": "missed, with an error in a change of 37% (45% among films), against a bar of 15% and 90% for predicting no change", "least_change_taken_as_resolved": "57%"}, "Tauc gap": {"bar": "missed, with an error in a change of 23%, against a bar of 9% and 39% for predicting no change", "least_change_taken_as_resolved": "26%"}, "mean bond length": {"bar": "missed, with an error in a change of 2.7% among films, against a bar of 2% and 22% for predicting no change", "least_change_taken_as_resolved": "4%"}, "mean coordination number": {"bar": "missed, with an error in a change of 13% (15% among films), against a bar of 10% and 69% for predicting no change", "least_change_taken_as_resolved": "17%"}}}, "atoms_in_the_cell": {"B": 16, "O": 61, "Si": 10, "Zn": 17}, "density_g_per_cm3": 3.256, "youngs_modulus_gpa": 64.182, "mean_coordination": 3.791, "mean_bond_length_angstrom": 1.724, "formation_energy_ev_per_atom": -2.314, "static_dielectric_constant": 6.827, "refractive_index": 1.624, "bulk_modulus_gpa": 45.763, "shear_modulus_gpa": 25.343, "electronic_dielectric_constant": 2.595, "hse06_gap_between_levels_at_gamma_ev": 4.839, "failures": [], "structure_from_the_learned_potential": {"cubic_cell_side_angstrom": 10.997, "positions_angstrom": {"B": [[6.801, 3.333, 1.697], [10.958, 4.251, 3.343], [2.987, 2.747, 10.716], [6.162, 1.248, 6.034], [5.718, 10.327, 10.125], [8.709, 7.384, 5.996], [2.936, 10.449, 1.396], [2.105, 5.835, 6.694], [2.056, 9.409, 7.515], [4.85, 6.649, 1.567], [2.416, 9.274, 5.081], [9.109, 8.908, 10.129], [1.53, 1.316, 3.619], [8.469, 5.42, 4.728], [8.321, 0.909, 4.803], [0.268, 5.456, 8.535]], "O": [[7.661, 4.399, 4.697], [1.638, 2.802, 6.471], [2.124, 0.122, 0.446], [5.921, 9.526, 9.046], [4.341, 5.643, 1.039], [8.393, 10.57, 4.777], [0.804, 5.238, 2.993], [5.99, 3.237, 8.887], [3.048, 2.603, 9.354], [3.162, 4.397, 3.632], [7.661, 1.431, 6.129], [7.966, 7.962, 4.993], [2.563, 9.145, 1.607], [10.543, 6.429, 9.178], [1.859, 8.885, 6.271], [10.292, 1.276, 0.626], [4.922, 6.505, 5.185], [0.212, 7.935, 2.234], [3.36, 5.611, 7.167], [6.186, 9.523, 3.786], [1.546, 9.288, 4.017], [5.404, 1.042, 7.1], [7.68, 4.838, 9.599], [5.987, 5.58, 7.481], [2.84, 1.512, 3.963], [1.832, 5.909, 5.353], [0.768, 1.128, 9.687], [1.069, 6.068, 7.541], [4.821, 0.399, 9.988], [4.8, 3.874, 5.837], [10.985, 3.672, 4.567], [7.627, 4.445, 1.558], [6.561, 9.561, 6.459], [9.116, 9.976, 9.276], [8.957, 6.055, 5.876], [8.734, 1.777, 3.922], [5.792, 3.291, 2.598], [8.557, 8.601, 2.207], [3.104, 10.226, 7.869], [5.37, 7.659, 2.13], [4.015, 0.022, 1.957], [8.993, 5.927, 3.527], [5.773, 1.331, 4.743], [6.969, 2.28, 0.833], [9.443, 6.3, 1.068], [2.594, 7.053, 3.111], [9.094, 8.124, 7.082], [0.581, 1.18, 4.647], [10.097, 8.743, 0.081], [10.065, 2.174, 6.607], [7.937, 3.796, 7.232], [8.162, 7.957, 9.902], [8.591, 1.802, 8.783], [1.129, 9.207, 8.486], [6.297, 10.259, 0.376], [4.095, 2.747, 0.495], [3.74, 9.569, 4.935], [0.15, 4.166, 8.786], [0.974, 1.336, 2.358], [10.02, 3.874, 2.37], [1.74, 2.825, 0.354]], "Si": [[0.31, 2.463, 5.607], [2.159, 5.64, 3.809], [1.675, 8.354, 2.702], [0.953, 1.391, 0.52], [8.954, 5.139, 2.134], [4.79, 5.448, 6.356], [9.776, 7.94, 1.472], [7.267, 9.41, 5.01], [8.603, 2.354, 7.267], [6.841, 4.455, 8.262]], "Zn": [[4.41, 0.146, 3.896], [2.125, 10.731, 9.487], [4.964, 10.087, 7.414], [4.916, 8.044, 4.169], [6.133, 3.414, 4.476], [3.184, 3.021, 5.202], [8.882, 6.179, 10.039], [10.728, 7.995, 8.065], [7.607, 8.989, 8.177], [9.812, 1.639, 2.423], [4.015, 3.922, 1.987], [1.312, 2.752, 8.51], [4.711, 1.881, 8.712], [6.809, 9.123, 1.815], [9.87, 0.645, 9.728], [5.273, 1.127, 0.805], [7.535, 2.844, 10.114]]}}, "structure_relaxed_by_dft": {"cubic_cell_side_angstrom": 10.903, "positions_angstrom": {"B": [[6.754, 3.274, 1.74], [0.017, 4.194, 3.262], [2.984, 2.769, 10.643], [6.192, 1.138, 6.024], [5.491, 10.161, 9.939], [8.569, 7.234, 5.983], [2.934, 10.331, 1.347], [2.069, 5.847, 6.653], [1.88, 9.554, 7.378], [4.756, 6.527, 1.47], [2.35, 9.302, 5.005], [8.918, 8.849, 10.077], [1.564, 1.306, 3.604], [8.5, 5.284, 4.7], [8.32, 0.778, 4.764], [0.246, 5.557, 8.504]], "O": [[7.775, 4.204, 4.556], [1.665, 2.849, 6.453], [2.112, 0.169, 0.482], [5.663, 9.365, 8.856], [4.211, 5.51, 1.001], [8.374, 10.343, 4.687], [0.866, 5.181, 2.913], [5.929, 3.212, 8.994], [3.034, 2.651, 9.277], [3.189, 4.387, 3.681], [7.692, 1.262, 6.107], [7.815, 7.758, 4.952], [2.558, 9.006, 1.444], [10.458, 6.55, 9.158], [1.634, 9.019, 6.132], [10.207, 1.253, 0.594], [4.929, 6.424, 5.153], [0.199, 7.886, 2.238], [3.324, 5.571, 7.11], [6.094, 9.399, 3.683], [1.631, 9.37, 3.833], [5.449, 0.992, 7.109], [7.743, 4.741, 9.497], [5.937, 5.542, 7.505], [2.89, 1.51, 3.904], [1.779, 5.939, 5.314], [0.825, 1.19, 9.602], [1.061, 6.124, 7.509], [4.52, 0.294, 9.869], [4.823, 3.806, 5.872], [0.04, 3.627, 4.492], [7.547, 4.413, 1.569], [6.468, 9.479, 6.323], [9.0, 9.845, 9.135], [8.882, 5.911, 5.887], [8.717, 1.676, 3.91], [5.753, 3.228, 2.648], [8.408, 8.502, 2.25], [2.974, 10.361, 7.614], [5.303, 7.533, 2.022], [4.031, 10.84, 1.939], [9.036, 5.858, 3.528], [5.786, 1.257, 4.74], [6.958, 2.206, 0.892], [9.35, 6.263, 1.068], [2.617, 7.044, 3.115], [8.901, 8.007, 7.058], [0.665, 1.145, 4.678], [9.907, 8.737, 0.13], [10.022, 2.204, 6.584], [7.718, 3.633, 7.131], [7.94, 7.915, 9.906], [8.569, 1.743, 8.739], [1.032, 9.355, 8.403], [6.19, 10.165, 0.232], [4.088, 2.677, 0.522], [3.714, 9.467, 4.99], [0.087, 4.263, 8.756], [0.954, 1.38, 2.368], [9.971, 3.814, 2.294], [1.742, 2.873, 0.388]], "Si": [[0.355, 2.461, 5.578], [2.165, 5.618, 3.795], [1.688, 8.311, 2.61], [0.957, 1.424, 0.519], [8.897, 5.079, 2.125], [4.771, 5.395, 6.346], [9.653, 7.888, 1.507], [7.192, 9.241, 4.893], [8.545, 2.275, 7.219], [6.771, 4.373, 8.252]], "Zn": [[4.435, 0.101, 3.863], [2.418, 0.0, 9.39], [4.776, 9.937, 7.13], [4.81, 7.909, 4.061], [6.164, 3.336, 4.527], [3.21, 2.974, 5.205], [8.798, 6.174, 9.97], [10.54, 8.143, 8.057], [7.411, 8.886, 8.092], [9.735, 1.608, 2.386], [3.966, 3.812, 2.041], [1.266, 2.863, 8.48], [4.672, 1.887, 8.606], [6.693, 9.011, 1.685], [9.898, 0.542, 9.597], [5.249, 1.073, 0.78], [7.594, 2.786, 10.1]]}}, "run_times": ["melt and quench on the learned potential PET-MAD-S 1.6 (with VASP's single points, to correct its pressure), 6 runs (97 to 104 atoms): 1,607 to 5,132 s each on 16 vCPUs (AMD EPYC, Intel Xeon).", "r²SCAN+rVV10 relaxation in VASP, 6 runs (97 to 104 atoms): 497 to 4,247 s each on 16 vCPUs (AMD EPYC, Intel Xeon).", "r²SCAN response to a field in VASP, 4 runs (97 to 104 atoms): 993 to 2,735 s each on 16 vCPUs (AMD EPYC, Intel Xeon).", "r²SCAN+rVV10 force constants in VASP, 4 runs (97 to 104 atoms): 1,010 to 1,714 s each on 16 vCPUs (AMD EPYC, Intel Xeon).", "r²SCAN+rVV10 elastic constants in VASP, 6 runs (97 to 104 atoms): 2,167 to 3,738 s each on 16 vCPUs (AMD EPYC, Intel Xeon).", "HSE06 levels in VASP, 4 runs (97 to 104 atoms): 128 to 202 s each on 16 vCPUs (AMD EPYC, Intel Xeon).", "r²SCAN optical spectrum in VASP, 4 runs (97 to 104 atoms): 934 to 1,706 s each on 16 vCPUs (AMD EPYC).", "r²SCAN response to a field in VASP (again, by damped steps, as the Born charges had missed their sum rule) (104 atoms): 2,306 s on 16 vCPUs (Intel Xeon)."]}